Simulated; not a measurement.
{"formula": "Ta4Ir5In", "space_group": "Pmmm", "property": "orbital make-up of the electronic states", "method": {"name": "r²SCAN, with Löwdin's projections of the states", "program": "our DFT code", "known_error": "In our tests on 61 crystals, our DFT code and VASP agreed within 0.05 eV on a centre and 1 point on a share nine times in ten, but another choice of orbitals often changes a share by 10 to 60% of itself, and typically moves a centre by 0.1 eV, or by 0.3 for an early metal's d and 0.7 for a metal's p."}, "notes": ["Our DFT code projects the states on free atoms' orbitals, made orthogonal by Löwdin's method, and our own script averages over energy, so counts and shares are approximate.", "A shell's centre is the mean energy of the middle 80% of its filled states, over all its element's atoms, and its marks are the means around their 10% and 90% points. Its count includes its share of the bonds, so a formally empty shell has one too.", "Energies are from the Fermi level, and states are counted down to −12 eV, or −17 for Ta 5d, In 5s and In 5p. A shell may have gaps between its marks, so its centre is a mean and needn't be a level. Weight in a distant band can pull a mark far out, and the centre too.", "Densities of states are of both spins, and are converged to about 5%, except beside narrow peaks and in dips. Those at the Fermi level are averaged over about 0.1 eV, so beside a steep edge they take in its tail.", "The rest of the states lies in shells that aren't named, such as most elements' outer s, or in no orbital, as between the atoms. Most metals' empty p shells aren't projected on, so their neighbours' counts and shares take in part of that weight.", "These states are calculated without spin–orbit coupling, which would split In 5p, Ir 5d and Ta 5d."], "values": {"filled_shells": {"Ta 5d": {"electrons_per_atom": 3.9, "centre_eV": -3.09, "lower_mark_eV": -5.9, "upper_mark_eV": -0.4}, "Ir 5d": {"electrons_per_atom": 7.9, "centre_eV": -3.36, "lower_mark_eV": -5.6, "upper_mark_eV": -1.2}, "In 5s": {"electrons_per_atom": 1.0, "centre_eV": -7.14, "lower_mark_eV": -9.9, "upper_mark_eV": -2.3}, "In 5p": {"electrons_per_atom": 2.3, "centre_eV": -4.43, "lower_mark_eV": -8.2, "upper_mark_eV": -1.0}}, "states_at_the_fermi_level_per_eV_per_atom": 0.67, "mean_states_per_eV_per_atom_in_ranges_from_the_fermi_level": {"−1.5 to 0 eV": 0.73, "−0.3 to 0 eV": 0.73, "0 to 0.3 eV": 0.57, "0 to 1.5 eV": 0.53}, "shares_at_the_fermi_level_percent": {"Ta 5d": 58, "Ir 5d": 29, "In 5p": 3, "the rest": 9}, "states_at_the_fermi_level_per_eV_per_atom_of_its_element": {"Ta 5d": 0.97, "Ir 5d": 0.39, "In 5s": 0.023, "In 5p": 0.22}}, "structure": {"cell": {"a": 2.89, "b": 3.795, "c": 14.642}, "sites": [["Ta", "2q", 0, 0, 0.0966], ["Ta", "2q", 0, 0, 0.2959], ["Ir", "1f", 0.5, 0.5, 0], ["Ir", "2t", 0.5, 0.5, 0.1963], ["Ir", "2t", 0.5, 0.5, 0.3929], ["In", "1c", 0, 0, 0.5]], "relaxed_in": "r²SCAN", "starting_structure": "a calculated one from the Alexandria database"}, "ground_state": {"method": "r²SCAN", "program": "our DFT code", "energy_above_hull_meV_per_atom": 61, "magnetic_order": "none"}, "notes_on_the_results": {"notes": ["Within 1.5 eV of the Fermi level the density of states, per eV and atom and averaged over about 0.1 eV, is highest (0.86) at −0.60 eV. Within 1.5 eV of the Fermi level it is lowest (0.42) at +1.00 eV."]}, "run_times": {"this_property": ["Our DFT code, r²SCAN single point with density of states (10 atoms, 324 k-points, 1,955-point k-mesh for the density of states): 42 s on 16 vCPUs (Intel Xeon)."]}}